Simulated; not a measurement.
{"formula": "ScNiRhSn", "space_group": "F-43m", "property": "band gap", "method": {"name": "HSE06, without phonons or spin–orbit coupling", "program": "dft", "known_error": "In our tests HSE06 closed several narrow gaps, of up to 0.3 eV, and an optical one of 0.75 eV. A zero can also be false where the real crystal has a lower symmetry."}, "caution": "The crystal's structure or ground state is in some doubt; see the notes after the results.", "values": {"band_gap_eV": 0.0, "sizes_of_the_largest_moments_within_atomic_spheres_μB": {"Ni": 0.83}}, "structure": {"cell": {"a": 6.326}, "sites": [["Sc", "4a", 0, 0, 0], ["Ni", "4c", 0.25, 0.25, 0.25], ["Rh", "4d", 0.75, 0.75, 0.75], ["Sn", "4b", 0.5, 0.5, 0.5]], "relaxed_in": "r²SCAN", "starting_structure": "a calculated one from the Open Quantum Materials Database"}, "ground_state": {"method": "r²SCAN", "program": "dft", "energy_above_hull_meV_per_atom": 52, "band_gap_eV": 0.0, "band_gap_with_spin_orbit_eV": 0.0, "magnetic_order": "antiferromagnetic"}, "notes_on_the_results": {"notes": ["The remaining notes are on the crystal's structure and ground state.", "Only some starts reach its moments, and DFT often gives such a metal moments that the real one lacks, so this one's may not be real."]}, "run_times": {"this_property": ["HSE06 single point with band energies (8 atoms, 108 k-points, bands at 7 k-points, spin-polarised): 9.3 min on 16 vCPUs (AMD EPYC).", "HSE06 single point (8 atoms, 108 k-points, spin-polarised): 6.7 min on 16 vCPUs (AMD EPYC).", "Together these used 4.3 vCPU-hours."]}}